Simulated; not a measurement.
{"formula": "Ba3NS", "space_group": "C2/c", "property": "magnetic ground state among collinear orders", "method": {"name": "r²SCAN+rVV10", "program": "dft", "known_error": "On insulators without a U in our tests, it told rightly whether a magnet has a net moment or is an antiferromagnet in 124 of 135, missed measured ordered moments by 0.4 μB on average, and gave an order to 9 of 22 that really have none. Its competing phases and elements may have used any of our builds. Put on one zero, their energies agreed within 0.13 meV per atom in nine of ten, but about one magnetic run in fifty ended in another state."}, "notes": ["The moments are spins alone, and a site's is that within a sphere whose radius is about 0.4 of its atom's shortest bond.", "A label such as Ba1 counts that element's sites, in the structure's order."], "caution": "Some of these results are doubtful; see the notes after them.", "values": {"magnetic_order": "ferrimagnetic", "kind_of_order_is_decided_in_this_method": true, "net_moment_μB_per_formula_unit": 0.0, "site_moments_μB": {"Ba1": 0.02, "Ba3": -0.02, "N": -0.01, "S2": 0.01}, "list_of_orders": [{"order": "the ground state's order (spins opposed in all of the Ba1–N pairs at 2.81 Å, all at 3.06 Å, all of the Ba1–Ba3 pairs at 3.70 Å, all at 5.65 Å and all at 6.49 Å)", "energy_meV_per_magnetic_atom": -3.5}, {"order": "spins opposed in none of the Ba2–N pairs at 2.68 Å, all of the Ba1–N pairs at 2.81 Å and none at 3.06 Å", "energy_meV_per_magnetic_atom": -3.0}, {"order": "spins opposed in all of the Ba1–Ba3 pairs at 3.70 Å, all of the Ba2–Ba3 pairs at 5.47 Å, none of the Ba1–Ba3 pairs at 5.65 Å and all at 6.49 Å", "energy_meV_per_magnetic_atom": -0.9}, {"order": "parallel spins", "energy_meV_per_magnetic_atom": 0}]}, "structure": {"cell": {"a": 14.448, "b": 12.685, "c": 7.477, "beta": 99.09}, "sites": [["Ba", "8f", 0.1344, 0.0759, 0.1316], ["Ba", "8f", 0.1406, 0.2414, 0.5991], ["Ba", "8f", 0.1447, 0.4419, 0.1719], ["N", "8f", 0.2474, 0.0815, 0.5168], ["S", "4e", 0, 0.2631, 0.25], ["S", "4e", 0, 0.9115, 0.25]], "relaxed_in": "r²SCAN+rVV10", "starting_structure": "a calculated one from the Alexandria database"}, "ground_state": {"method": "r²SCAN+rVV10", "program": "dft", "energy_above_hull_meV_per_atom": 85}, "notes_on_the_results": {"notes": ["By their coarse meshes of k-points, the list's energies can be several meV off.", "Spins are parallel out to 2.61 Å, and opposed in all of the Ba1–N pairs at 2.80 Å and in none of the Ba3–N pairs at 2.87 Å. Each spin is spread over several atoms or lies between them. The spin density's absolute value adds up to 0.71 μB per formula unit, and the moments within atomic spheres, without their signs, to 0.05. The state that counts as parallel spins has a net moment of 0.50 μB per formula unit, though part of that state's own spin density is opposed, so that its absolute value adds up to 0.78.", "This is the lowest state found from 21 collinear starts. The list's distances and energies, per magnetic atom, are from rougher runs with fewer k-points, on the structure relaxed from parallel spins. With the two compared states relaxed and with the full k-points, this state lies 4.3 meV per magnetic atom below parallel spins. Most of the moment lies outside the spheres of the atoms that count as magnetic, so these energies aren't couplings between those atoms' spins. The list leaves out the starts that lost their opposed spins, or that were compared only on other k-points, and some higher states. The atoms that count as magnetic here are 2/3 of the Ba and all of the N."]}}